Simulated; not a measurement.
{"material": "amorphous SiO₂/largely crystalline HfO₂ with an oxide layer of 50% Dy and 50% Zr, at 10.9×10¹⁴ cations/cm²", "family": "thinner and thicker dipole layers between amorphous silica and largely crystalline hafnia", "design": {"dopant": "Dy", "codopant": "Zr", "share": 50, "cations": 12}, "added_cations_1e14_per_cm2": {"Dy": 5.44, "Zr": 5.44}, "method": "Learned potentials made this structure. NEP89 quenched the two films, and PET-MAD relaxed them, and then, with every mass set to 25 u, melted the middle of the stack at 5000 K, held it at 3200 K for 4.5 ps, cooled it to 1400 K in 9 ps and then to 100 K, and relaxed it. r²SCAN in our DFT code at 500 eV (PAW, Γ point, dipole correction) then relaxed it for up to 12 steps, towards 0.12 eV/Å. Atoms tagged 0 stayed where the potentials put them, and those tagged 2 moved as one body. The undoped stacks' and crystalline oxides' values were calculated beforehand in our DFT code, with the same PAW files. A threshold shift is the vacuum step of a blank, which is the same stack with a layer of HfO₂, less this stack's. The learned potential is poor for open 4f shells, so it melted Y in place of Dy, and only the DFT relaxation tells the two apart. There Dy is trivalent, with its 4f electrons held in the core, so their levels are left out of the gap. The blank's layer has as many cations as this one. What HSE06 adds to the blank is taken from a blank with eight. No cell was tested for whether bonds still join the silica to the hafnia.", "check_against_measurements": "At this dose the method failed its check. With La, Al and Y, mean shifts from the blank were 0.37 V off, where predicting no shift gives 0.29, though the three came out in the measured order. From the stack with no layer, which wasn't the check's zero, they were 0.20 V off. The measured values were interpolated or scaled from other doses, and the other elements and quantities are unchecked at this one. Measured with Dy alone, in other stacks: about −0.25 V from a 1 nm cap, of which an unknown share reached the interface (Van Elshocht et al., Journal of Vacuum Science and Technology B 27, 209, 2009). No measured shift was compared for Zr.", "limits": "There is no silicon channel, gate metal or fixed charge, and the layer was put at the interface by hand. The potentials have no explicit long-range electrostatics. PET-MAD's energies favour large dipoles more than r²SCAN's do, so it probably exaggerates differences between layers. The slab's free faces can set its gap. The melt's height is fixed by an assumed volume for each oxide, which the added thickness mostly repeats.", "note": "This is one small glass. Its step scatters from glass to glass by 0.6 to 1.2 V, depending on the layer, so only the mean of many is a prediction. A state's shares are as our DFT code divides it among the atoms, and another division would give other shares.", "caution": "Some of these results are doubtful; see the notes after them.", "zero_of_the_shifts": "The blank only adds HfO₂ to HfO₂, which should shift nothing, yet its vacuum step lies 0.41 ± 0.05 V from that of the stack with no layer, for an unknown cause. So the zero of these shifts is unsure by about that much, and those from the blank were mostly more negative than the measured ones. This layer's mean shift is negative from the blank and positive from the stack with no layer, so the calculation doesn't show which way it moves a threshold.", "threshold_shift_of_all_cells_V": {"mean": -0.297, "standard_error": 0.068, "cells": 128, "mean_from_the_stack_with_no_layer": 0.113}, "r2SCAN": {"vacuum_step_hafnia_less_silica_eV": -1.938, "slab_gap_eV": 3.489, "highest_filled_state_shares": {"O": 0.95, "Si": 0.02, "Hf": 0.0, "Zr": 0.03, "Dy": 0.01}, "lowest_empty_state_shares": {"O": 0.41, "Si": 0.0, "Hf": 0.58, "Zr": 0.01, "Dy": 0.0}, "threshold_shift_V": 0.869, "largest_force_left_eV_per_angstrom": 0.648, "dopants": {"Dy": {"effective_coordination_number": 5.6, "oxygen_bond_angstrom": 2.28, "share_of_its_oxygens_on_Si": 0.44, "share_of_its_oxygens_on_Hf": 0.44}, "Zr": {"effective_coordination_number": 4.3, "oxygen_bond_angstrom": 2.018, "share_of_its_oxygens_on_Si": 0.33, "share_of_its_oxygens_on_Hf": 0.42}}, "Si_O_Si_bridges": 40, "oxygens_on_one_Si": 16, "O_O_bonds": 0}, "HSE06_on_that_structure": {"vacuum_step_hafnia_less_silica_eV": -2.095, "slab_gap_eV": 4.505}, "structure_from_the_learned_potentials": {"cell_angstrom": [10.5, 10.5, 30.0], "elements": "O O Si O Si O Si O O O O Si O Si O O Si O O O O O O Si O O O O Si O O O Si Si Si O O Si O O Si O Si O O Si Si O O Si O Si Si O Si Si O O O O O O O O O O O Si O O Si Si O O Hf Hf O O O Hf Hf O O O O Hf Hf O Hf O Hf Hf O O O O O O O Hf Hf O O O O O O O O O Hf Hf O O O Hf Hf O O Hf O Hf O O O O Hf O Hf Hf O Hf Hf O O O O O Hf O Hf O O O O O O Zr Dy O O O Zr O Zr Dy O O O O O O Dy Dy O O Zr Dy Dy O O O O O Zr O Zr", "tags": "000011001110110101010000001100001000010110110011101011110100011001001010111221221112122122212111212211112111122112121222212221112221122212121221111111111111111111111111111111111", "positions_angstrom": [[2.664, 7.051, 7.305], [5.564, 3.476, 7.776], [6.219, 0.589, 6.806], [2.446, 10.055, 8.716], [5.407, 6.956, 10.764], [7.459, 9.909, 10.288], [6.163, 3.412, 6.275], [1.375, 8.033, 5.272], [7.624, 8.433, 12.81], [6.748, 6.614, 9.895], [1.246, 7.995, 9.725], [8.824, 4.387, 7.094], [3.677, 4.538, 13.705], [5.215, 2.378, 11.312], [7.292, 1.156, 7.918], [5.783, 1.437, 14.795], [5.41, 6.345, 5.782], [4.09, 6.914, 9.737], [6.736, 7.254, 5.473], [0.128, 10.395, 9.783], [0.376, 8.959, 7.523], [8.032, 5.595, 7.773], [9.531, 3.603, 8.334], [0.558, 3.048, 8.356], [3.46, 4.846, 8.354], [6.916, 9.828, 6.071], [6.258, 3.056, 12.397], [4.044, 1.633, 12.083], [0.179, 8.973, 5.925], [4.008, 6.889, 5.088], [3.392, 2.081, 8.376], [5.607, 4.732, 5.458], [0.379, 2.607, 12.979], [7.649, 8.38, 6.264], [3.836, 6.4, 8.232], [9.908, 4.815, 5.953], [5.872, 1.86, 5.809], [10.311, 1.337, 10.403], [5.21, 6.528, 7.381], [9.368, 6.88, 9.781], [8.843, 4.511, 13.894], [7.77, 8.082, 7.874], [3.26, 4.054, 15.214], [1.038, 5.971, 11.29], [9.162, 8.438, 5.626], [3.307, 0.58, 7.754], [8.011, 6.81, 8.887], [0.108, 1.253, 12.008], [9.531, 3.528, 12.804], [0.934, 4.253, 5.847], [5.028, 5.94, 11.957], [4.21, 3.451, 8.64], [7.393, 0.905, 9.581], [6.365, 0.21, 12.505], [1.027, 9.354, 8.934], [6.802, 9.367, 11.737], [0.987, 2.714, 5.226], [4.419, 3.534, 10.304], [1.383, 4.032, 7.377], [1.86, 5.415, 5.214], [4.829, 0.07, 7.502], [0.78, 2.584, 9.888], [8.748, 1.648, 10.113], [2.594, 0.757, 6.299], [7.766, 3.491, 6.294], [6.062, 1.635, 10.136], [0.278, 0.039, 5.418], [2.464, 6.873, 5.685], [5.505, 8.481, 11.3], [0.528, 1.597, 7.607], [0.21, 7.222, 10.727], [1.073, 1.298, 6.078], [2.143, 3.585, 21.03], [8.852, 0.304, 13.799], [8.466, 5.386, 20.762], [2.299, 8.842, 24.491], [0.829, 8.845, 23.098], [9.382, 0.833, 16.612], [8.8, 8.853, 22.891], [2.301, 1.84, 24.491], [8.513, 8.885, 20.723], [9.928, 0.045, 21.264], [4.342, 8.994, 19.009], [1.154, 0.094, 24.912], [7.202, 5.413, 19.046], [2.3, 5.338, 24.489], [10.217, 3.592, 23.376], [9.765, 5.249, 19.29], [7.554, 5.344, 24.475], [3.598, 7.091, 24.861], [4.963, 7.093, 23.386], [3.301, 1.901, 20.758], [3.597, 0.092, 24.866], [9.862, 1.766, 19.318], [2.104, 7.051, 20.98], [9.611, 9.283, 19.01], [8.8, 1.843, 22.893], [2.884, 2.445, 15.488], [0.832, 5.341, 23.092], [4.961, 0.092, 23.388], [3.222, 5.314, 20.788], [4.554, 5.268, 19.253], [4.656, 0.055, 21.214], [0.049, 6.903, 17.442], [3.546, 8.846, 22.905], [2.386, 7.868, 16.105], [9.912, 7.211, 21.052], [4.684, 3.56, 21.234], [6.591, 0.508, 17.7], [6.075, 8.844, 23.092], [4.964, 3.592, 23.385], [0.637, 3.588, 19.466], [9.946, 3.585, 21.242], [6.078, 1.841, 23.099], [1.812, 5.293, 19.199], [10.219, 7.093, 23.374], [3.177, 8.782, 20.812], [8.85, 7.096, 24.844], [6.407, 0.091, 24.91], [7.552, 8.844, 24.477], [8.803, 5.345, 22.89], [0.874, 6.608, 15.74], [1.153, 3.593, 24.912], [8.849, 0.096, 24.854], [3.55, 1.84, 22.905], [1.747, 8.748, 19.171], [0.714, 0.158, 19.476], [7.42, 7.133, 20.999], [7.555, 1.842, 24.481], [10.215, 0.096, 23.378], [3.598, 3.588, 24.861], [5.786, 10.489, 19.465], [8.672, 1.858, 20.876], [6.078, 5.344, 23.091], [6.408, 3.596, 24.906], [1.156, 7.09, 24.907], [4.613, 7.182, 21.214], [8.848, 3.594, 24.846], [0.638, 6.921, 19.386], [3.549, 5.339, 22.905], [5.897, 3.772, 19.428], [0.831, 1.844, 23.096], [6.409, 7.095, 24.905], [7.096, 8.885, 19.113], [1.695, 3.311, 12.523], [1.326, 0.14, 17.425], [10.205, 7.962, 14.601], [7.334, 1.563, 13.641], [2.857, 4.862, 11.684], [7.423, 3.484, 20.74], [2.065, 5.01, 15.716], [3.97, 0.029, 16.277], [10.456, 9.654, 13.338], [1.752, 10.169, 13.846], [0.568, 1.857, 16.433], [5.114, 2.011, 16.714], [7.379, 0.302, 20.701], [4.784, 1.878, 19.198], [4.744, 4.125, 15.902], [10.347, 8.349, 11.846], [7.815, 3.518, 14.739], [2.157, 0.101, 20.926], [3.586, 0.803, 14.004], [8.241, 4.684, 16.984], [7.102, 6.06, 15.62], [7.955, 5.646, 13.161], [8.189, 7.396, 14.469], [5.861, 7.1, 19.428], [5.891, 4.846, 13.913], [7.839, 8.686, 15.991], [0.033, 3.476, 17.421], [9.713, 5.324, 15.032], [0.338, 2.147, 14.518], [6.731, 3.253, 17.7], [8.267, 9.912, 17.386], [1.91, 1.939, 19.179], [2.853, 9.324, 17.269]]}, "structure_after_r2SCAN": {"cell_angstrom": [10.5, 10.5, 30.0], "elements": "O O Si O Si O Si O O O O Si O Si O O Si O O O O O O Si O O O O Si O O O Si Si Si O O Si O O Si O Si O O Si Si O O Si O Si Si O Si Si O O O O O O O O O O O Si O O Si Si O O Hf Hf O O O Hf Hf O O O O Hf Hf O Hf O Hf Hf O O O O O O O Hf Hf O O O O O O O O O Hf Hf O O O Hf Hf O O Hf O Hf O O O O Hf O Hf Hf O Hf Hf O O O O O Hf O Hf O O O O O O Zr Dy O O O Zr O Zr Dy O O O O O O Dy Dy O O Zr Dy Dy O O O O O Zr O Zr", "tags": "000011001110110101010000001100001000010110110011101011110100011001001010111221221112122122212111212211112111122112121222212221112221122212121221111111111111111111111111111111111", "positions_angstrom": [[2.664, 7.051, 7.305], [5.564, 3.476, 7.776], [6.219, 0.589, 6.806], [2.446, 10.055, 8.716], [5.37, 6.98, 10.727], [7.408, 9.965, 10.237], [6.163, 3.412, 6.275], [1.375, 8.033, 5.272], [7.656, 8.608, 12.688], [6.716, 6.622, 9.876], [1.216, 7.996, 9.724], [8.824, 4.387, 7.094], [3.423, 4.82, 13.66], [5.149, 2.37, 11.246], [7.292, 1.156, 7.918], [5.317, 1.741, 14.628], [5.41, 6.345, 5.782], [4.062, 6.969, 9.708], [6.736, 7.254, 5.473], [0.15, 10.414, 9.843], [0.376, 8.959, 7.523], [8.032, 5.595, 7.773], [9.531, 3.603, 8.334], [0.558, 3.048, 8.356], [3.46, 4.846, 8.354], [6.916, 9.828, 6.071], [6.135, 3.098, 12.337], [3.917, 1.636, 11.908], [0.179, 8.973, 5.925], [4.008, 6.889, 5.088], [3.392, 2.081, 8.376], [5.607, 4.732, 5.458], [0.214, 2.759, 12.924], [7.649, 8.38, 6.264], [3.836, 6.4, 8.232], [9.908, 4.815, 5.953], [5.872, 1.86, 5.809], [10.266, 1.383, 10.36], [5.21, 6.528, 7.381], [9.347, 6.846, 9.756], [8.667, 4.723, 13.699], [7.77, 8.082, 7.874], [2.977, 4.441, 15.191], [1.022, 5.902, 11.194], [9.162, 8.438, 5.626], [3.307, 0.58, 7.754], [7.988, 6.805, 8.877], [-0.117, 1.42, 11.98], [9.611, 3.93, 12.64], [0.934, 4.253, 5.847], [4.945, 5.942, 11.886], [4.21, 3.451, 8.64], [7.363, 0.951, 9.546], [6.244, 0.302, 12.416], [1.021, 9.361, 8.941], [6.718, 9.465, 11.664], [0.987, 2.714, 5.226], [4.397, 3.569, 10.279], [1.383, 4.032, 7.377], [1.86, 5.415, 5.214], [4.829, 0.07, 7.502], [0.792, 2.608, 9.892], [8.727, 1.692, 10.018], [2.594, 0.757, 6.299], [7.766, 3.491, 6.294], [6.029, 1.688, 10.068], [0.278, 0.039, 5.418], [2.464, 6.873, 5.685], [5.473, 8.498, 11.276], [0.528, 1.597, 7.607], [0.179, 7.184, 10.693], [1.073, 1.298, 6.078], [1.475, 3.901, 20.778], [8.629, 0.471, 13.755], [7.771, 5.724, 20.509], [1.59, 9.179, 24.228], [0.12, 9.182, 22.835], [8.489, 1.227, 16.379], [8.091, 9.19, 22.628], [1.592, 2.177, 24.228], [7.811, 9.196, 20.482], [9.236, 0.384, 21.011], [3.678, 9.317, 18.758], [0.444, 0.43, 24.649], [6.522, 5.726, 18.799], [1.591, 5.675, 24.226], [9.508, 3.928, 23.112], [9.073, 5.589, 19.026], [6.845, 5.68, 24.212], [2.889, 7.428, 24.598], [4.254, 7.429, 23.122], [2.634, 2.223, 20.493], [2.888, 0.428, 24.603], [9.185, 2.075, 19.043], [1.429, 7.381, 20.76], [8.956, 9.54, 18.799], [8.091, 2.179, 22.63], [2.59, 2.868, 15.426], [0.123, 5.678, 22.829], [4.252, 0.429, 23.125], [2.557, 5.64, 20.526], [3.879, 5.569, 18.995], [3.978, 0.374, 20.961], [-0.432, 7.244, 17.245], [2.837, 9.183, 22.642], [2.029, 8.163, 15.932], [9.207, 7.53, 20.831], [4.004, 3.888, 20.978], [5.909, 0.692, 17.427], [5.366, 9.18, 22.829], [4.255, 3.928, 23.122], [-0.017, 3.93, 19.242], [9.266, 3.91, 20.975], [5.369, 2.177, 22.836], [1.133, 5.627, 18.989], [9.51, 7.43, 23.111], [2.513, 9.113, 20.563], [8.142, 7.432, 24.58], [5.698, 0.427, 24.647], [6.844, 9.181, 24.214], [8.094, 5.681, 22.627], [0.518, 6.911, 15.617], [0.444, 3.929, 24.649], [8.14, 0.432, 24.591], [2.84, 2.176, 22.642], [1.092, 9.097, 18.978], [0.037, 0.459, 19.291], [6.706, 7.45, 20.736], [6.846, 2.178, 24.218], [9.506, 0.432, 23.115], [2.889, 3.925, 24.598], [5.114, 10.799, 19.206], [7.981, 2.196, 20.6], [5.369, 5.68, 22.828], [5.699, 3.933, 24.643], [0.447, 7.427, 24.644], [3.935, 7.508, 20.943], [8.139, 3.931, 24.583], [-0.021, 7.281, 19.187], [2.84, 5.675, 22.642], [5.25, 4.085, 19.179], [0.122, 2.18, 22.833], [5.7, 7.431, 24.642], [6.432, 9.182, 18.878], [1.707, 3.152, 12.644], [0.534, 0.389, 17.21], [9.86, 8.277, 14.581], [7.03, 1.63, 13.675], [2.803, 4.807, 11.6], [6.735, 3.828, 20.541], [1.769, 5.379, 15.658], [3.318, 0.436, 16.132], [10.146, 9.769, 13.162], [1.388, 10.347, 13.704], [-0.26, 2.077, 16.363], [4.583, 2.299, 16.515], [6.706, 0.632, 20.432], [4.139, 2.189, 18.958], [4.455, 4.509, 15.892], [10.301, 8.247, 11.846], [7.713, 3.65, 14.527], [1.482, 0.44, 20.717], [2.961, 1.323, 13.804], [7.771, 4.879, 16.919], [6.789, 6.177, 15.443], [7.677, 5.79, 12.987], [7.945, 7.502, 14.357], [5.16, 7.404, 19.132], [5.686, 4.925, 13.806], [7.314, 8.846, 15.788], [-0.635, 3.838, 17.219], [9.419, 5.677, 14.817], [0.014, 2.345, 14.457], [6.294, 3.412, 17.63], [7.594, 10.123, 17.161], [1.224, 2.239, 18.931], [2.222, 9.697, 17.044]]}, "notes_on_the_results": {"known_limit": "Where our DFT code holds a lanthanide's 4f shell in the core, it uses pslibrary's PAW files with an added f projector. That projector was set by agreement with VASP, so a repeat in VASP isn't wholly independent. "}, "run_times": ["melt and quench of 2 cells with the learned potential PET-MAD, 64 runs (177 atoms): 2,281 to 5,021 s each on 4 vCPUs (AMD EPYC, Intel Xeon).", "r²SCAN relaxation in our DFT code, 128 runs (177 atoms): 111 to 1,542 s each on 16 vCPUs (AMD EPYC, Intel Xeon).", "HSE06 single point in our DFT code, 4 runs (177 atoms): 526 to 774 s each on 16 vCPUs (AMD EPYC)."]}